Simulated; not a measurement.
{"material": "amorphous SiO₂/largely crystalline HfO₂ with an oxide layer of 50% Rb and 50% Sr, at 10.9×10¹⁴ cations/cm²", "family": "thinner and thicker dipole layers between amorphous silica and largely crystalline hafnia", "design": {"dopant": "Rb", "codopant": "Sr", "share": 50, "cations": 12}, "added_cations_1e14_per_cm2": {"Rb": 5.44, "Sr": 5.44}, "method": "Learned potentials made this structure. NEP89 quenched the two films, and PET-MAD relaxed them, and then, with every mass set to 25 u, melted the middle of the stack at 5000 K, held it at 3200 K for 4.5 ps, cooled it to 1400 K in 9 ps and then to 100 K, and relaxed it. r²SCAN at 500 eV (PAW, Γ point, dipole correction) then relaxed it for up to 12 steps, towards 0.12 eV/Å. Atoms tagged 0 stayed where the potentials put them, and those tagged 2 moved as one body. The undoped stacks' and crystalline oxides' values were calculated beforehand in the DFT code, with the same PAW files. A threshold shift is the vacuum step of a blank, which is the same stack with a layer of HfO₂, less this stack's. The blank's layer has as many cations as this one. What HSE06 adds to the blank is taken from a blank with eight. No cell was tested for whether bonds still join the silica to the hafnia.", "check_against_measurements": "At this dose the method failed its check. With La, Al and Y, mean shifts from the blank were 0.37 V off, where predicting no shift gives 0.29, though the three came out in the measured order. From the stack with no layer, which wasn't the check's zero, they were 0.20 V off. The measured values were interpolated or scaled from other doses, and the other elements and quantities are unchecked at this one. No measured shift was compared for Rb. Measured with Sr alone, in other stacks: the most negative of five caps of unknown dose (Kirsch et al., Applied Physics Letters, 2008), whose shifts were 0.25 to 0.6 V in size (Sivasubramani et al., VLSI Symposium 2007).", "limits": "There is no silicon channel, gate metal or fixed charge, and the layer was put at the interface by hand. The potentials have no explicit long-range electrostatics. PET-MAD's energies favour large dipoles more than r²SCAN's do, so it probably exaggerates differences between layers. The slab's free faces can set its gap. The melt's height is fixed by an assumed volume for each oxide, which the added thickness mostly repeats.", "note": "This is one small glass. Its step scatters from glass to glass by 0.6 to 1.2 V, depending on the layer, so only the mean of many is a prediction. A state's shares are as the DFT code divides it among the atoms, and another division would give other shares.", "zero_of_the_shifts": "The blank only adds HfO₂ to HfO₂, which should shift nothing, yet its vacuum step lies 0.41 ± 0.05 V from that of the stack with no layer, for an unknown cause. So the zero of these shifts is unsure by about that much, and those from the blank were mostly more negative than the measured ones.", "threshold_shift_of_all_cells_V": {"mean": -2.36, "standard_error": 0.113, "cells": 120, "mean_from_the_stack_with_no_layer": -1.944}, "r2SCAN": {"vacuum_step_hafnia_less_silica_eV": 0.495, "slab_gap_eV": 2.21, "highest_filled_state_shares": {"O": 0.91, "Si": 0.0, "Hf": 0.0, "Sr": 0.05, "Rb": 0.03}, "lowest_empty_state_shares": {"O": 0.61, "Si": 0.35, "Hf": 0.0, "Sr": 0.02, "Rb": 0.03}, "threshold_shift_V": -2.817, "largest_force_left_eV_per_angstrom": 0.452, "dopants": {"Rb": {"effective_coordination_number": 4.87, "oxygen_bond_angstrom": 2.845, "share_of_its_oxygens_on_Si": 0.69, "share_of_its_oxygens_on_Hf": 0.27}, "Sr": {"effective_coordination_number": 5.12, "oxygen_bond_angstrom": 2.474, "share_of_its_oxygens_on_Si": 0.4, "share_of_its_oxygens_on_Hf": 0.56}}, "Si_O_Si_bridges": 44, "oxygens_on_one_Si": 8, "O_O_bonds": 0}, "structure_from_the_learned_potentials": {"cell_angstrom": [10.5, 10.5, 31.0], "elements": "O O O O O Si Si O Si Si Si Si O O O O O O Si O O O Si O Si Si O Si Si O O O O O O Si O O O O Si O O O O Si Si Si O O O Si Si Si O O O O O O O Si O O O Si O O Si Si O O Hf Hf O Hf Hf O Hf O O O O O Hf O O O O Hf O O Hf Hf Hf Hf Hf O Hf O O Hf Hf O O O O O O O O Hf O O Hf O Hf O O O O O Hf O O Hf O O O O O Hf O O O O Hf O Hf O O O Hf O Sr Sr O O O O O Sr O Sr Rb Sr O Rb Rb O Sr O Rb Rb Rb", "tags": "111000101010110100111100010011000101110011101011010100111101110001110000212121122211121111122121111122212111222222222221211111122122211121121222111111111111111111111", "positions_angstrom": [[8.059, 3.494, 14.552], [0.404, 8.663, 8.846], [10.353, 9.717, 14.588], [3.056, 2.138, 5.468], [9.836, 2.84, 7.76], [6.588, 8.017, 8.717], [9.724, 8.27, 14.028], [6.633, 6.939, 7.513], [2.07, 8.292, 9.163], [5.746, 5.693, 7.025], [5.415, 3.234, 11.578], [9.728, 3.36, 6.206], [8.591, 1.077, 15.432], [0.322, 1.889, 14.303], [7.892, 8.933, 8.562], [2.202, 4.298, 10.462], [4.562, 0.267, 6.635], [6.863, 2.815, 7.7], [8.372, 9.924, 12.012], [2.665, 8.474, 13.229], [6.392, 2.383, 16.365], [6.672, 7.322, 10.112], [1.737, 2.535, 6.301], [1.404, 1.349, 7.377], [3.181, 6.99, 6.88], [1.744, 7.496, 12.331], [0.522, 5.616, 8.709], [4.098, 9.515, 7.501], [9.736, 0.695, 14.36], [4.77, 9.888, 13.314], [2.936, 9.624, 8.653], [5.341, 8.984, 8.391], [10.031, 4.957, 6.331], [2.51, 0.667, 13.604], [1.696, 6.51, 6.479], [0.684, 4.164, 9.878], [6.842, 10.411, 11.793], [6.498, 1.246, 14.051], [3.284, 7.019, 8.515], [5.412, 4.876, 8.386], [5.739, 0.582, 12.816], [0.571, 2.428, 9.673], [4.247, 4.319, 12.021], [1.871, 3.975, 7.07], [5.416, 2.848, 10.003], [6.883, 3.196, 6.106], [2.632, 4.431, 12.015], [1.97, 2.107, 14.163], [3.531, 8.483, 6.379], [2.24, 5.946, 12.542], [0.426, 2.668, 5.345], [3.277, 9.775, 14.024], [5.512, 3.273, 8.5], [0.095, 1.511, 8.333], [10.127, 4.562, 10.971], [9.218, 9.682, 10.657], [0.251, 7.626, 12.91], [2.022, 7.919, 10.76], [6.562, 4.777, 5.976], [8.431, 8.688, 13.067], [4.905, 1.786, 12.162], [9.374, 9.421, 9.041], [9.449, 0.382, 8.235], [4.343, 6.039, 6.3], [8.344, 2.953, 5.498], [7.338, 2.188, 15.09], [6.816, 3.828, 11.951], [3.348, 9.58, 15.6], [0.892, 5.282, 7.171], [4.426, 1.811, 6.258], [4.299, 2.592, 7.682], [5.72, 2.302, 5.41], [7.526, 1.728, 25.224], [0.446, 2.796, 21.56], [2.274, 0.584, 25.644], [0.591, 7.968, 21.419], [4.026, 1.735, 25.224], [5.713, 10.1, 18.106], [9.3, 0.091, 20.281], [2.271, 5.838, 25.652], [0.523, 2.988, 23.645], [9.274, 8.278, 25.593], [7.313, 4.016, 19.848], [2.475, 1.195, 18.392], [3.897, 2.933, 21.565], [5.778, 0.584, 25.647], [2.198, 1.689, 21.699], [5.702, 9.372, 21.904], [2.296, 4.219, 21.966], [7.669, 2.914, 21.52], [3.83, 9.332, 19.899], [0.521, 5.513, 23.837], [4.021, 6.988, 25.222], [2.32, 0.285, 20.263], [9.274, 9.646, 24.115], [1.249, 2.937, 18.323], [7.604, 7.876, 21.505], [5.798, 3.919, 21.988], [5.79, 5.439, 20.367], [9.353, 6.906, 21.472], [9.271, 5.836, 25.655], [0.523, 1.731, 25.225], [5.775, 9.649, 24.119], [7.273, 1.329, 20.265], [5.773, 5.84, 25.651], [2.352, 9.413, 21.998], [0.396, 1.575, 19.841], [0.888, 6.836, 19.628], [7.526, 0.263, 23.827], [5.773, 3.026, 25.599], [9.274, 3.023, 25.607], [2.273, 9.652, 24.115], [2.27, 8.279, 25.588], [0.523, 8.239, 23.635], [7.524, 6.985, 25.224], [0.523, 0.266, 23.829], [9.273, 4.395, 24.132], [7.533, 2.986, 23.646], [5.77, 8.28, 25.594], [9.076, 10.471, 18.315], [4.024, 8.24, 23.636], [0.775, 4.04, 20.001], [2.342, 5.478, 20.06], [2.266, 4.654, 18.091], [9.279, 1.617, 21.744], [5.793, 10.408, 20.066], [4.142, 6.663, 19.774], [7.528, 8.235, 23.637], [4.022, 5.512, 23.839], [4.122, 4.15, 20.004], [4.027, 0.266, 23.831], [5.774, 4.4, 24.129], [2.275, 3.026, 25.599], [9.268, 4.129, 21.938], [2.335, 6.856, 21.702], [0.633, 9.536, 20.088], [0.522, 6.987, 25.221], [7.592, 9.265, 20.073], [3.993, 8.022, 21.503], [9.272, 0.579, 25.645], [9.295, 9.359, 21.992], [7.525, 5.512, 23.838], [2.271, 4.399, 24.128], [4.025, 2.988, 23.642], [8.987, 3.145, 12.377], [4.273, 1.102, 16.738], [7.222, 6.717, 19.728], [4.416, 1.312, 20.535], [10.079, 3.352, 17.5], [9.353, 7.369, 15.256], [5.765, 6.754, 21.868], [7.572, 8.488, 17.688], [5.905, 7.083, 16.756], [4.159, 8.142, 17.642], [4.81, 7.211, 11.666], [8.121, 2.114, 18.012], [1.986, 3.308, 13.002], [8.134, 5.248, 9.372], [6.926, 6.145, 14.415], [9.124, 0.67, 12.812], [9.329, 5.436, 19.577], [2.606, 2.57, 15.534], [0.723, 9.212, 17.314], [0.224, 4.871, 15.365], [4.721, 4.592, 16.951]]}, "structure_after_r2SCAN": {"cell_angstrom": [10.5, 10.5, 31.0], "elements": "O O O O O Si Si O Si Si Si Si O O O O O O Si O O O Si O Si Si O Si Si O O O O O O Si O O O O Si O O O O Si Si Si O O O Si Si Si O O O O O O O Si O O O Si O O Si Si O O Hf Hf O Hf Hf O Hf O O O O O Hf O O O O Hf O O Hf Hf Hf Hf Hf O Hf O O Hf Hf O O O O O O O O Hf O O Hf O Hf O O O O O Hf O O Hf O O O O O Hf O O O O Hf O Hf O O O Hf O Sr Sr O O O O O Sr O Sr Rb Sr O Rb Rb O Sr O Rb Rb Rb", "tags": "111000101010110100111100010011000101110011101011010100111101110001110000212121122211121111122121111122212111222222222221211111122122211121121222111111111111111111111", "positions_angstrom": [[8.332, 2.889, 13.955], [0.448, 8.609, 8.711], [10.912, 9.592, 14.47], [3.056, 2.138, 5.468], [9.836, 2.84, 7.76], [6.588, 8.017, 8.717], [10.183, 8.187, 14.005], [6.633, 6.939, 7.513], [2.11, 8.269, 9.131], [5.746, 5.693, 7.025], [5.746, 3.277, 11.478], [9.728, 3.36, 6.206], [9.083, 0.809, 15.294], [0.87, 1.774, 14.334], [7.892, 8.933, 8.562], [2.356, 4.247, 10.353], [4.562, 0.267, 6.635], [6.863, 2.815, 7.7], [8.823, 9.849, 12.03], [3.038, 8.342, 13.115], [7.091, 2.338, 16.279], [6.584, 7.351, 10.129], [1.737, 2.535, 6.301], [1.404, 1.349, 7.377], [3.181, 6.99, 6.88], [2.069, 7.412, 12.238], [0.522, 5.616, 8.709], [4.098, 9.515, 7.501], [10.311, 0.585, 14.266], [5.088, 9.797, 12.859], [2.936, 9.624, 8.653], [5.341, 8.984, 8.391], [10.031, 4.957, 6.331], [2.917, 0.572, 13.364], [1.696, 6.51, 6.479], [0.799, 4.204, 9.886], [7.378, 10.556, 11.816], [6.693, 0.694, 14.336], [3.284, 7.019, 8.515], [5.412, 4.876, 8.386], [6.154, 0.501, 12.817], [0.557, 2.438, 9.681], [4.535, 4.296, 11.879], [1.871, 3.975, 7.07], [5.489, 2.717, 9.975], [6.883, 3.196, 6.106], [2.924, 4.365, 11.878], [2.477, 2.003, 14.026], [3.531, 8.483, 6.379], [2.581, 5.876, 12.409], [0.426, 2.668, 5.345], [3.702, 9.696, 13.775], [5.512, 3.273, 8.5], [0.095, 1.511, 8.333], [10.305, 4.59, 11.029], [9.459, 9.54, 10.592], [0.599, 7.48, 12.854], [2.074, 7.917, 10.702], [6.562, 4.777, 5.976], [8.833, 8.625, 13.097], [5.562, 1.914, 12.344], [9.432, 9.364, 8.972], [9.449, 0.382, 8.235], [4.343, 6.039, 6.3], [8.344, 2.953, 5.498], [7.779, 1.805, 14.942], [7.121, 4.008, 11.573], [3.952, 9.504, 15.331], [0.892, 5.282, 7.171], [4.426, 1.811, 6.258], [4.299, 2.592, 7.682], [5.72, 2.302, 5.41], [8.375, 1.446, 24.972], [1.268, 2.535, 21.322], [3.122, 0.302, 25.391], [1.426, 7.725, 21.167], [4.874, 1.452, 24.972], [6.498, 9.9, 17.836], [10.111, -0.154, 20.036], [3.119, 5.556, 25.399], [1.371, 2.705, 23.393], [10.122, 7.995, 25.341], [8.157, 3.758, 19.604], [3.251, 0.948, 18.144], [4.735, 2.677, 21.313], [6.626, 0.302, 25.395], [3.027, 1.438, 21.429], [6.541, 9.106, 21.639], [3.144, 3.959, 21.708], [8.507, 2.657, 21.286], [4.661, 9.079, 19.649], [1.369, 5.231, 23.585], [4.869, 6.706, 24.969], [3.158, 0.028, 20.029], [10.122, 9.363, 23.862], [2.013, 2.691, 18.093], [8.432, 7.628, 21.246], [6.633, 3.655, 21.728], [6.624, 5.178, 20.115], [10.182, 6.657, 21.215], [10.119, 5.554, 25.402], [1.371, 1.448, 24.972], [6.623, 9.367, 23.866], [8.085, 1.072, 20.043], [6.621, 5.558, 25.398], [3.194, 9.148, 21.736], [1.18, 1.352, 19.587], [1.732, 6.6, 19.37], [8.374, -0.02, 23.574], [6.621, 2.744, 25.346], [10.123, 2.74, 25.354], [3.121, 9.369, 23.863], [3.118, 7.997, 25.335], [1.371, 7.957, 23.382], [8.372, 6.703, 24.971], [1.371, -0.016, 23.576], [10.121, 4.113, 23.88], [8.381, 2.703, 23.393], [6.618, 7.998, 25.341], [9.881, 10.271, 18.064], [4.872, 7.958, 23.383], [1.608, 3.803, 19.762], [3.173, 5.228, 19.828], [3.029, 4.412, 17.818], [10.106, 1.35, 21.507], [6.616, 10.155, 19.809], [4.981, 6.409, 19.506], [8.376, 7.952, 23.385], [4.871, 5.23, 23.586], [4.948, 3.893, 19.736], [4.875, -0.016, 23.579], [6.622, 4.118, 23.877], [3.124, 2.743, 25.346], [10.107, 3.866, 21.681], [3.172, 6.594, 21.447], [1.459, 9.299, 19.836], [1.37, 6.705, 24.968], [8.41, 9.013, 19.803], [4.832, 7.756, 21.257], [10.12, 0.297, 25.392], [10.125, 9.089, 21.725], [8.374, 5.23, 23.585], [3.119, 4.116, 23.875], [4.874, 2.706, 23.39], [9.123, 2.766, 11.792], [5.015, 0.93, 16.518], [8.04, 6.468, 19.449], [5.241, 1.055, 20.278], [10.869, 3.156, 17.228], [9.919, 7.292, 15.264], [6.606, 6.485, 21.614], [8.33, 8.26, 17.399], [6.594, 6.915, 16.362], [4.922, 7.979, 17.399], [5.653, 6.975, 12.454], [8.893, 1.927, 17.82], [2.374, 3.221, 12.886], [8.252, 5.43, 9.421], [7.978, 5.525, 14.556], [9.751, 0.526, 12.7], [10.158, 5.191, 19.354], [3.256, 2.433, 15.317], [1.517, 9.061, 17.087], [1.411, 4.941, 15.44], [5.411, 4.457, 16.724]]}, "run_times": ["melt and quench of 2 cells with the learned potential PET-MAD, 64 runs (165 atoms): 2,137 to 5,387 s each on 4 vCPUs (AMD EPYC, Intel Xeon).", "r²SCAN relaxation, 121 runs (165 atoms): 129 to 1,321 s each on 16 vCPUs (AMD EPYC, Intel Xeon).", "HSE06 single point, 4 runs (165 atoms): 450 to 978 s each on 16 vCPUs (AMD EPYC, Intel Xeon)."]}